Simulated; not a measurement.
{"formula": "Sr5As4", "space_group": "Cmce", "property": "relaxed structure and formation energy", "method": {"name": "r²SCAN+rVV10", "program": "dft", "known_error": "On compounds with a large volume per atom in our tests, it missed measured formation enthalpies by 0.06 eV per atom and volumes by 1.7% on average. Its competing phases and elements may have used any of our builds. Put on one zero, their energies agreed within 0.13 meV per atom in nine of ten, but about one magnetic run in fifty ended in another state."}, "notes": ["A learned potential took the relaxation's first steps, and DFT finished it. No distortion of lower symmetry was looked for, except any that an order of spins or orbitals brings, so the crystal may be unstable against one.", "The hull is built from a list of measured and predicted phases of these elements, in the same method. Most of those were relaxed by a learned potential and then loosely by DFT, which in a few left the potential's cell as it was.", "A label such as Sr1 counts that element's sites, in the structure's order.", "The formation energy is relative to fcc Sr (ferromagnetic in r²SCAN+rVV10, unlike the real metal; the moments lower that metal by about 8 meV per Sr atom) and grey As.", "Our list of phases has no other structure of this formula, so none was compared."], "caution": "Some of these results are doubtful; see the notes after them.", "structure": {"cell": {"a": 16.074, "b": 8.116, "c": 8.156}, "sites": [["Sr", "4a", 0, 0, 0], ["Sr", "16g", 0.1468, 0.1683, 0.3367], ["As", "8d", 0.1968, 0, 0], ["As", "8f", 0, 0.1105, 0.6103]], "relaxed_in": "r²SCAN+rVV10", "before_relaxation": {"source": "a calculated one from the Open Quantum Materials Database", "space_group": "Cmce", "cell": {"a": 16.219, "b": 8.176, "c": 8.215}, "sites": [["Sr", "4a", 0, 0, 0], ["Sr", "16g", 0.1468, 0.1681, 0.3371], ["As", "8d", 0.1967, 0, 0], ["As", "8f", 0, 0.111, 0.6107]]}}, "values": {"formation_energy_eV_per_atom": -1.361, "energy_above_hull_meV_per_atom": 0, "cohesive_energy_eV_per_atom": 3.8, "band_gap_eV": 0.67, "gap_is_direct": false, "least_direct_gap_eV": 1.04, "density_g_per_cm3": 4.61, "volume_Å3_per_atom": 29.55, "magnetic_order": "none", "dimensions_of_bonding": 3, "is_polar": false, "nearest_neighbours_Å": {"As–As": 2.54, "Sr–As": 3.11}, "neighbours": {"Sr1": "6 As (2 at 3.16, 2 at 3.29 and 2 at 3.30 Å) [SrAs₆ octahedron]", "Sr2": "6 As at 3.11 to 3.49 Å", "As1": "7 Sr (2 at 3.11, 3 at 3.16 and 2 at 3.17 Å)", "As2": "1 As at 2.54 Å and 8 Sr at 3.28 to 3.49 Å"}, "shortest_distances_of_other_pairs_Å": {"Sr–Sr": 3.61}, "lowest_mixture_of_other_formulas": [{"formula": "Sr4As3", "space_group": "Pbam", "share_of_atoms": 0.778, "formation_energy_eV_per_atom": -1.366, "structure_is_from": "the Materials Project"}, {"formula": "SrAs", "space_group": "P-62m", "share_of_atoms": 0.222, "formation_energy_eV_per_atom": -1.297, "structure_is_from": "the Materials Project"}], "energy_above_that_mixture_meV_per_atom": -10}, "notes_on_the_results": {"notes": ["With a gap as narrow as this crystal's, r²SCAN+rVV10 can put the wrong valley lowest, as it does in Ge.", "Through its 6 As, Sr1 shares faces with 8 Sr, and corners with 16 Sr (Sr–As–Sr 122 to 143°). Through its 6 As, Sr2 shares faces with 4 Sr, edges with 7 Sr, and corners with 13 Sr (Sr–As–Sr 114 to 151°).", "The relaxed crystal is itself among the listed phases, one built by analogy with a form of Eu₅As₄.", "No moments survive from a start with parallel spins.", "The band gap is indirect, from Γ to a point near k = (0.04, 0.02, 0.44). The least direct gap lies at a point near k = (0, 0.25, 0.19). Here k is in the reciprocal axes of the conventional cell.", "At its size, the gap in r²SCAN+rVV10 is typically 20 to 40% too narrow, by our tests, and can be under half the real one."]}, "run_times": {"relaxation_and_ground_state": ["The learned potential PET-MAD, first guess at the structure, which DFT may not use (18 atoms): 11 s on 4 vCPUs (Intel Xeon).", "r²SCAN+rVV10 single point, 2 runs (18 atoms): 8 s (3×3×3 k-mesh, spin-polarised) and 11 s (90 k-points) on 16 vCPUs (AMD EPYC).", "r²SCAN+rVV10 relaxation (18 atoms, 36 k-points, 5 steps): 13 s on 16 vCPUs (AMD EPYC).", "r²SCAN+rVV10 single point with band energies, 5 runs (18 atoms, 48 k-points): from 11 s (bands at 13 k-points) to 24 s (bands at 63 k-points) on 16 vCPUs (AMD EPYC), summing to 74 s.", "Together these used 29 vCPU-minutes."]}}